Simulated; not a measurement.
{"formula": "Y8Ge3BiTe4", "space_group": "R-3m", "property": "plasma frequency and Fermi velocity", "method": {"name": "r²SCAN+rVV10", "program": "The DFT code and BoltzTraP2 26.3.1", "known_error": "In our tests on 28 metals, its plasma frequencies missed the measured ones by 13% in the median and were mostly too high, most of all in the magnets Fe and FeSn, at 1.7 and 2.6 times the measured."}, "notes": ["BoltzTraP2 interpolated the bands from 65 irreducible k-points. The sums over the Fermi surface are at 300 K, without spin–orbit coupling. The plasma frequency is Drude's, unscreened. All electrons are taken to have one mean free path λ, which isn't calculated. Correlations that make electrons heavier are left out."], "structure": {"cell": {"a": 8.568, "c": 21.247}, "sites": [["Y", "6c", 0, 0, 0.2399], ["Y", "18h", 0.1595, 0.8405, 0.0918], ["Ge", "9d", 0.5, 0, 0.5], ["Bi", "3b", 0, 0, 0.5], ["Te", "3a", 0, 0, 0], ["Te", "9e", 0.5, 0, 0]], "relaxed_in": "r²SCAN+rVV10", "starting_structure": "a calculated one from the Alexandria database"}, "values": {"plasma_frequency_eV": 2.74, "rms_fermi_velocity_1e5_m_per_s": 7.01, "resistivity_times_mean_free_path_1e-16_ohm_m2": 46.4, "lowest_plasma_frequency_eV": 2.68, "highest_plasma_frequency_eV": 2.77, "resistivity_times_mean_free_path_along_best_axis_1e-16_ohm_m2": 45.7, "resistivity_times_mean_free_path_along_worst_axis_1e-16_ohm_m2": 47.8}, "ground_state": {"method": "r²SCAN+rVV10", "program": "dft", "energy_above_hull_meV_per_atom": 3, "magnetic_order": "none"}, "notes_on_the_results": {"notes": ["The plasma frequency is 2.77 eV in the ab plane and 2.68 along c, with a root mean square of 2.74. On their own k-mesh, these sums have 0.16 states per eV and atom at the Fermi level.", "The resistivity times λ is 45.7 × 10⁻¹⁶ Ω m² in the ab plane and 47.8 along c, with a harmonic mean of 46.4."]}, "run_times": {"this_property": ["r²SCAN+rVV10 single point with band energies, 3 runs (16 atoms, 5×5×5 k-mesh): from 10 s (bands at 32 k-points) to 37 s (bands at 320 k-points) on 16 vCPUs (AMD EPYC), summing to 65 s.", "BoltzTraP2, band interpolation and Boltzmann transport, 2 runs (16 atoms, 4 bands): 3 s (32 irreducible k-points) and 3 s (65 irreducible k-points) on 4 vCPUs (AMD EPYC).", "Together these used 18 vCPU-minutes."]}}